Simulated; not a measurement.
{"formula": "Ba2LaTaO6", "space_group": "R-3", "property": "orbital make-up of the electronic states", "method": {"name": "r²SCAN, with Löwdin's projections of the states", "program": "our DFT code", "known_error": "In our tests on 61 crystals, our DFT code and VASP agreed within 0.05 eV on a centre and 1 point on a share nine times in ten, but another choice of orbitals often changes a share by 10 to 60% of itself, and typically moves a centre by 0.1 eV, or by 0.3 for an early metal's d and 0.7 for a metal's p."}, "notes": ["Our DFT code projects the states on free atoms' orbitals, made orthogonal by Löwdin's method, and our own script averages over energy, so counts and shares are approximate.", "A shell's centre is the mean energy of the middle 80% of its filled states, over all its element's atoms, and its marks are the means around their 10% and 90% points. Its count includes its share of the bonds, so a formally empty shell has one too.", "What a shell has below the lowest energy that is counted, as in the 2s bands of N, O and F, is left out, so its count can be short.", "Energies are from the valence-band top, and states are counted down to −12 eV, or −17 for Ba 5p. A shell may have gaps between its marks, so its centre is a mean and needn't be a level. Weight in a distant band can pull a mark far out, and the centre too.", "The shares of the highest filled and the lowest empty state are means over any states that are degenerate with them. Those within 0.3 eV can differ, since a flatter band nearby can outweigh that state.", "The rest of the states lies in shells that aren't named, such as most elements' outer s, or in no orbital, as between the atoms. Most metals' empty p shells aren't projected on, so their neighbours' counts and shares take in part of that weight.", "The empty d shell of Ba is projected on for the shares, and not for the counts.", "The d shells of Ba and La are wide enough to take in part of the neighbours' states, so their weight in the filled states can be too high.", "The f shell of La is empty in the free atom, so its count is mixed in from other states, and its weight in the filled states depends much on the projection.", "These states are calculated without spin–orbit coupling, which would split Ba 5p and Ta 5d.", "The remaining notes are on the crystal's structure and ground state.", "In a wide-gap oxide of Ti, V, Nb, Ta, Mo or W, the gap in r²SCAN is typically 0 to 15% below the measured edge of absorption, by our tests."], "values": {"filled_shells": {"Ba 5p": {"electrons_per_atom": 5.9, "centre_eV": -10.71, "lower_mark_eV": -10.9, "upper_mark_eV": -10.1}, "La 5d": {"electrons_per_atom": 1.3, "centre_eV": -2.17, "lower_mark_eV": -5.7, "upper_mark_eV": -0.7}, "La 4f": {"electrons_per_atom": 0.3, "centre_eV": -1.13, "lower_mark_eV": -2.9, "upper_mark_eV": -0.3}, "Ta 5d": {"electrons_per_atom": 2.4, "centre_eV": -2.94, "lower_mark_eV": -3.5, "upper_mark_eV": -2.5}, "O 2p": {"electrons_per_atom": 5.0, "centre_eV": -1.48, "lower_mark_eV": -3.2, "upper_mark_eV": -0.3}}, "shares_within_0.3_eV_of_the_valence_band_top_percent": {"O 2p": 92, "Ba 5d": 2, "La 4f": 1, "the rest": 4}, "shares_within_0.3_eV_of_the_conduction_band_bottom_percent": {"Ta 5d": 51, "La 5d": 29, "Ba 5d": 11, "O 2p": 5, "La 4f": 1, "the rest": 3}, "shares_of_the_highest_filled_state_percent": {"O 2p": 95, "Ba 5d": 1, "the rest": 3}, "shares_of_the_lowest_empty_state_percent": {"Ta 5d": 42, "La 5d": 35, "Ba 5d": 12, "O 2p": 7, "the rest": 3}}, "structure": {"cell": {"a": 6.156, "c": 14.806}, "sites": [["Ba", "6c", 0, 0, 0.2524], ["La", "3a", 0, 0, 0], ["Ta", "3b", 0, 0, 0.5], ["O", "18f", 0.034, 0.4571, 0.2444]], "relaxed_in": "r²SCAN", "starting_structure": "a calculated one from the Materials Project"}, "ground_state": {"method": "r²SCAN", "program": "our DFT code", "energy_above_hull_meV_per_atom": 0, "magnetic_order": "none"}, "notes_on_the_results": {"notes": ["The highest energy at which Ba 5p holds most of the states is −10.52 eV, and the next band begins 6.80 eV above that."]}, "run_times": {"this_property": ["Our DFT code, r²SCAN single point with density of states, 2 runs (10 atoms, 5×5×5 k-mesh, 11×11×11 k-mesh for the density of states): 15 to 16 s each on 16 vCPUs (AMD EPYC).", "Of these, the runs added for the analysis of the shells (methods run: r²SCAN) used 4.0 vCPU-minutes.", "Of these, the runs added for the analysis of the band edges (methods run: r²SCAN) used 4.3 vCPU-minutes.", "A calculation may also rest on runs that weren't added for it."]}}